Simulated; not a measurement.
{"formula": "Na5Hf2F13", "space_group": "C2/m", "property": "point defect", "of": {"defect": "O on F's site", "site": ["F", "2d", 0, 0.5, 0.5]}, "method": {"name": "HSE06 supercell at one k-point, with the atoms held where r²SCAN left them after a search in PBEsol, and corrected for its size", "program": "VASP 6.6.1, with our DFT code for the band gap and the permittivities, and pydefect 0.10.1 for the correction"}, "notes": ["VASP then ran HSE06 on three of the defect's structures and on the perfect cell, with the atoms held. Those are the states that were stable in r²SCAN or might become so, and the hybrid hasn't tested any other charge. The valence-band top is the perfect cell's highest level, moved by r²SCAN's step from its k-point to the true top, and the gap of 9.0 eV is HSE06's by our DFT code. These values leave out spin–orbit coupling, which hardly changes the ground state's gap.", "Each charge's spin was chosen at a k-point that splits degenerate levels, and in PBEsol unless another came close there, so a higher one may be the true one. Only the nearest neighbours are listed, so longer bonds may be left out.", "The remaining notes are on the crystal's structure and ground state.", "The gap of a halide in r²SCAN is typically 25 to 35% too narrow, by our tests."], "caution": "Some of these results are doubtful; see the notes after them.", "structure": {"cell": {"a": 11.526, "b": 5.476, "c": 8.376, "beta": 97.25}, "sites": [["Na", "2a", 0, 0, 0], ["Na", "4i", 0.164, 0, 0.4278], ["Na", "4i", 0.2777, 0, 0.8456], ["Hf", "4i", 0.4268, 0, 0.2558], ["F", "2d", 0, 0.5, 0.5], ["F", "8j", 0.0619, 0.2618, 0.2498], ["F", "8j", 0.1337, 0.2741, 0.9303], ["F", "8j", 0.1814, 0.2624, 0.6429]], "relaxed_in": "r²SCAN", "starting_structure": "a measured one from the Crystallography Open Database"}, "values": {"host_band_gap_eV": 9.02, "stable_charges": [1, 0, -1], "transition_levels": [{"charges": "+1/0", "above_valence_band_eV": 1.72, "below_conduction_band_eV": 7.3}, {"charges": "0/-1", "above_valence_band_eV": 3.91, "below_conduction_band_eV": 5.11}]}, "ground_state": {"method": "r²SCAN", "program": "our DFT code", "energy_above_hull_meV_per_atom": 0, "magnetic_order": "none"}, "notes_on_the_results": {"notes": ["Charges from +3 to −1 were calculated, in a supercell of 60 atoms whose images lie 9.9 Å apart. There, at one mean-value k-point, away from Γ, VASP relaxed 18 defect structures with PBEsol, and then, with r²SCAN, the best at each charge that the defect held. A relaxation stops, often at its first step in the second functional, once it is predicted to gain under 4 meV more in the first or 8 meV in the second, and that gain is counted. One that runs out of steps may have up to 50 meV left. The size correction (after Kumagai and Oba) uses a static permittivity of 5.8 to 6.8 by axis. Of three sites it is on the one that is lowest at a charge of −1, by 0.56 and 0.66 eV in PBEsol. Its other charges were started only there, and on another site its levels may differ. Of the four sites that F has, only three were calculated.", "As the Fermi level rises through the gap, the defect's charge goes from +1 to 0, then −1. (+1/0) lies 1.72 eV above the valence-band top and 7.30 eV below the conduction-band bottom. (0/−1) lies 3.91 eV above the valence-band top and 5.11 eV below the conduction-band bottom.", "Counting from the valence-band top, the study from r²SCAN's energies, in the same gap, has (+1/0) at 1.81 eV; (0/−1) at 3.85 eV.", "At a charge of −1, it has 2 Hf at 1.95 Å, where F had 2 Hf at 2.11 Å. At a charge of 0, with one unpaired electron and 85% of the atoms' spin on one O, it has 2 Hf at 2.13 Å and 4 F at 2.53 to 2.56 Å, where F had 2 Hf at 2.11 Å and 4 F at 2.63 Å. At a charge of +1, with two unpaired electrons and 78% of the atoms' spin on one O, it has 2 Hf at 2.26 Å and 8 F at 2.31 to 2.68 Å, where F had 2 Hf at 2.11 Å and 4 F at 2.62 Å.", "In the study in r²SCAN, the last hole at a charge of +1 is bound hardly more deeply, if at all, than one that traps itself in the perfect crystal, which gains 1.98 eV with its self-interaction avoided. So it may belong or pass to the host, and that charge may not be stable. HSE06 often makes so wide a gap too narrow, by a few tenths of an eV or, in the widest, by over 2 eV, so levels may lie further from one edge or both than is given, and one just inside the true gap may be missed."], "on_the_method": {"known_error": "Only two deep acceptors' levels were checked, which were 0.06 and 0.13 eV deeper than measured."}}, "run_times": {"this_property": ["Our DFT code, r²SCAN single point (20 atoms, 36 k-points): 10 s on 4 vCPUs (Intel Xeon).", "Our DFT code, HSE06 single point with band energies (20 atoms, 30 k-points, bands at 2 k-points): 86 s on 16 vCPUs (Intel Xeon).", "Our DFT code, r²SCAN single point with band energies (20 atoms, 72 k-points, bands at 4 k-points): 13 s on 4 vCPUs (Intel Xeon).", "Our DFT code, r²SCAN DFPT Γ-point phonons, permittivity and Born charges with their ground state (20 atoms, 36 k-points, further k-points of its own for the field's response): 45 s on 16 vCPUs (Intel Xeon).", "pydefect, finite-size charge corrections, 21 runs: 1 to 3 s each on 4 vCPUs (AMD EPYC), summing to 41 s.", "Its runs, timed or not, include those on the perfect crystal, and the semilocal search for the defect's structures."]}}